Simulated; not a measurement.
{"material": "amorphous SiO₂/largely crystalline HfO₂ with an oxide layer of 50% Ge and 50% V, at 3.6×10¹⁴ cations/cm²", "family": "thinner and thicker dipole layers between amorphous silica and largely crystalline hafnia", "design": {"dopant": "V", "codopant": "Ge", "share": 50, "cations": 4}, "added_cations_1e14_per_cm2": {"Ge": 1.81, "V": 1.81}, "method": "Learned potentials made this structure. NEP89 quenched the two films, and PET-MAD relaxed them, and then, with every mass set to 25 u, melted the middle of the stack at 5000 K, held it at 3200 K for 4.5 ps, cooled it to 1400 K in 9 ps and then to 100 K, and relaxed it. r²SCAN at 500 eV (PAW, Γ point, dipole correction) then relaxed it for up to 12 steps, towards 0.12 eV/Å. Atoms tagged 0 stayed where the potentials put them, and those tagged 2 moved as one body. The undoped stacks' and crystalline oxides' values were calculated beforehand in the DFT code, with the same PAW files. A threshold shift is the vacuum step of a blank, which is the same stack with a layer of HfO₂, less this stack's. The blank's layer has as many cations as this one. What HSE06 adds to the blank is taken from a blank with eight. No cell was tested for whether bonds still join the silica to the hafnia.", "check_against_measurements": "At this dose the method failed its check. With La, Al and Y, mean shifts from the blank were 0.165 V off, where predicting no shift gives 0.166, though the three came out in the measured order. From the stack with no layer, which wasn't the check's zero, they were 0.05 V off. The measured values were interpolated or scaled from other doses, and the other elements and quantities are unchecked at this one. No measured shift was compared for Ge. No measured shift was compared for V.", "limits": "There is no silicon channel, gate metal or fixed charge, and the layer was put at the interface by hand. The potentials have no explicit long-range electrostatics. PET-MAD's energies favour large dipoles more than r²SCAN's do, so it probably exaggerates differences between layers. The slab's free faces can set its gap. The melt's height is fixed by an assumed volume for each oxide, which the added thickness mostly repeats.", "note": "This is one small glass. Its step scatters from glass to glass by 0.6 to 1.2 V, depending on the layer, so only the mean of many is a prediction. A state's shares are as the DFT code divides it among the atoms, and another division would give other shares.", "zero_of_the_shifts": "The blank only adds HfO₂ to HfO₂, which should shift nothing, yet its vacuum step lies 0.21 ± 0.05 V from that of the stack with no layer, for an unknown cause. So the zero of these shifts is unsure by about that much, and those from the blank were mostly more negative than the measured ones. This layer's mean shift is negative from the blank and positive from the stack with no layer, so the calculation doesn't show which way it moves a threshold.", "threshold_shift_of_all_cells_V": {"mean": -0.14, "standard_error": 0.072, "cells": 121, "mean_from_the_stack_with_no_layer": 0.063}, "r2SCAN": {"vacuum_step_hafnia_less_silica_eV": -2.699, "slab_gap_eV": 1.501, "highest_filled_state_shares": {"Si": 0.08, "O": 0.92, "Hf": 0.0, "Ge": 0.0, "V": 0.0}, "lowest_empty_state_shares": {"Si": 0.0, "O": 0.27, "Hf": 0.05, "Ge": 0.0, "V": 0.68}, "threshold_shift_V": 1.518, "largest_force_left_eV_per_angstrom": 0.048, "dopants": {"Ge": {"effective_coordination_number": 3.92, "oxygen_bond_angstrom": 1.755, "share_of_its_oxygens_on_Si": 0.12, "share_of_its_oxygens_on_Hf": 1.0}, "V": {"effective_coordination_number": 3.81, "oxygen_bond_angstrom": 1.728, "share_of_its_oxygens_on_Si": 0.11, "share_of_its_oxygens_on_Hf": 0.89}}, "Si_O_Si_bridges": 41, "oxygens_on_one_Si": 13, "O_O_bonds": 0}, "structure_from_the_learned_potentials": {"cell_angstrom": [10.5, 10.5, 28.0], "elements": "Si O O O O O O O O O Si Si O Si O O O O O Si O O Si Si Si O O Si O O O O O Si Si Si Si O O O Si O Si O O Si O Si O O O O O O O Si Si O O Si O Si Si O O Si O O O O O Si Hf Hf O Hf Hf O O O Hf O Hf O O O O O O O O O O O Hf Hf O O O O O O O O O O O Hf O O O Hf O Hf Hf O Hf O O Hf O Hf Hf O O Hf O O Hf O O Hf Hf O Hf O O O Hf O Hf O O Hf O Ge O O O O Ge O V O O O V", "tags": "0100100000001111101000011001101000111101010101101010101100100110000111101112121222122222222111221122211212211212121112121222111221112121111212211111111111111", "positions_angstrom": [[1.001, 0.464, 6.233], [0.906, 9.564, 10.074], [0.733, 9.462, 5.606], [10.414, 1.648, 5.891], [4.201, 6.07, 11.553], [9.079, 9.995, 8.57], [3.467, 5.588, 7.445], [7.79, 6.24, 5.245], [2.524, 7.428, 5.62], [0.857, 7.606, 7.558], [3.625, 1.691, 6.696], [9.263, 5.832, 5.828], [10.305, 1.879, 12.748], [3.268, 1.045, 13.792], [6.341, 2.64, 12.302], [7.887, 2.3, 14.406], [7.57, 6.736, 11.634], [1.061, 4.887, 7.794], [2.829, 8.326, 11.918], [0.24, 6.236, 8.188], [2.949, 3.075, 7.183], [9.174, 3.035, 7.924], [0.988, 7.881, 5.955], [8.365, 6.101, 12.881], [3.221, 4.852, 11.158], [4.939, 6.402, 5.297], [7.831, 2.153, 5.867], [0.35, 2.107, 11.22], [0.099, 6.182, 9.801], [4.55, 7.909, 7.377], [5.052, 1.927, 10.106], [6.599, 3.22, 7.924], [0.977, 0.293, 7.839], [2.572, 4.368, 8.057], [6.929, 3.342, 13.646], [0.007, 0.033, 9.15], [0.287, 5.238, 11.141], [7.419, 9.063, 10.432], [10.41, 6.859, 5.235], [5.493, 8.236, 12.101], [3.802, 6.824, 6.412], [7.897, 3.971, 10.293], [9.294, 2.764, 6.301], [7.676, 4.736, 13.368], [5.089, 1.95, 6.029], [6.563, 7.788, 10.982], [2.997, 4.367, 9.609], [7.906, 3.385, 8.902], [0.156, 3.666, 10.804], [3.947, 0.714, 7.93], [4.22, 1.072, 12.477], [9.305, 6.053, 7.452], [10.012, 1.299, 10.055], [6.349, 5.993, 7.407], [1.798, 5.358, 11.714], [4.906, 2.347, 11.656], [7.565, 9.588, 8.901], [6.233, 4.165, 5.47], [4.028, 7.246, 14.007], [6.339, 5.727, 5.8], [6.504, 0.295, 8.675], [4.961, 0.578, 9.191], [4.085, 7.461, 12.399], [2.498, 0.951, 5.785], [7.126, 8.416, 7.882], [6.422, 2.822, 6.338], [9.533, 4.225, 5.575], [9.858, 5.772, 12.343], [5.787, 7.155, 9.694], [3.893, 3.573, 11.876], [4.223, 9.956, 10.062], [5.906, 7.376, 8.112], [8.467, 8.855, 15.157], [8.841, 0.165, 18.048], [8.39, 7.176, 14.124], [8.78, 6.988, 22.336], [5.156, 8.554, 18.674], [1.777, 8.242, 20.752], [3.355, 9.431, 19.174], [1.78, 0.268, 20.947], [3.529, 9.655, 21.236], [5.279, 8.243, 20.754], [8.83, 3.422, 18.621], [0.032, 5.838, 22.76], [3.529, 3.032, 22.707], [8.78, 5.516, 20.95], [0.029, 8.278, 22.709], [5.278, 2.992, 20.75], [7.025, 3.03, 22.706], [7.029, 8.281, 22.711], [3.531, 0.592, 22.76], [4.371, 5.668, 16.459], [9.846, 1.866, 18.027], [2.527, 5.082, 14.698], [3.53, 4.403, 21.236], [0.029, 9.653, 21.238], [2.097, 0.028, 13.231], [1.478, 8.171, 14.724], [0.03, 3.03, 22.705], [7.028, 0.591, 22.765], [1.78, 2.993, 20.751], [0.129, 9.641, 18.986], [0.137, 4.282, 19.165], [3.53, 5.841, 22.763], [1.203, 5.989, 16.636], [8.778, 8.243, 20.754], [5.281, 0.267, 20.946], [9.768, 1.712, 14.634], [5.628, 3.675, 14.561], [5.278, 5.517, 20.947], [3.55, 4.417, 19.172], [7.029, 9.653, 21.24], [8.84, 8.348, 17.103], [1.781, 6.988, 22.334], [4.022, 3.8, 15.576], [8.736, 5.326, 17.832], [5.143, 5.383, 18.278], [8.778, 0.266, 20.951], [6.566, 6.91, 18.51], [5.28, 1.738, 22.334], [3.904, 6.904, 18.728], [8.779, 1.739, 22.336], [5.279, 6.988, 22.336], [7.028, 5.842, 22.76], [2.014, 8.433, 17.21], [2.524, 10.084, 11.071], [6.762, 4.067, 19.115], [0.03, 0.591, 22.761], [1.78, 1.74, 22.334], [2.191, 3.723, 17.017], [0.594, 7.034, 18.887], [5.625, 2.162, 18.773], [7.028, 4.404, 21.235], [8.738, 0.273, 16.13], [0.03, 4.404, 21.235], [7.46, 1.685, 18.523], [5.036, 3.266, 17.322], [10.336, 3.551, 15.264], [8.623, 7.081, 18.583], [1.782, 5.518, 20.944], [1.756, 5.188, 18.496], [3.525, 8.282, 22.706], [8.778, 2.992, 20.752], [2.902, 7.046, 15.571], [6.571, 9.57, 15.186], [0.979, 9.774, 14.437], [2.982, 2.413, 14.519], [4.02, 0.114, 14.938], [1.853, 1.53, 11.059], [4.584, 8.445, 16.589], [1.204, 4.443, 15.708], [5.276, 0.318, 17.512], [5.149, 9.949, 16.011], [0.881, 0.652, 15.47], [7.086, 9.507, 19.091], [9.77, 9.764, 13.936], [1.528, 8.551, 18.762]]}, "structure_after_r2SCAN": {"cell_angstrom": [10.5, 10.5, 28.0], "elements": "Si O O O O O O O O O Si Si O Si O O O O O Si O O Si Si Si O O Si O O O O O Si Si Si Si O O O Si O Si O O Si O Si O O O O O O O Si Si O O Si O Si Si O O Si O O O O O Si Hf Hf O Hf Hf O O O Hf O Hf O O O O O O O O O O O Hf Hf O O O O O O O O O O O Hf O O O Hf O Hf Hf O Hf O O Hf O Hf Hf O O Hf O O Hf O O Hf Hf O Hf O O O Hf O Hf O O Hf O Ge O O O O Ge O V O O O V", "tags": "0100100000001111101000011001101000111101010101101010101100100110000111101112121222122222222111221122211212211212121112121222111221112121111212211111111111111", "positions_angstrom": [[1.001, 0.464, 6.233], [0.9, 9.485, 10.029], [0.733, 9.462, 5.606], [10.414, 1.648, 5.891], [4.259, 5.951, 11.534], [9.079, 9.995, 8.57], [3.467, 5.588, 7.445], [7.79, 6.24, 5.245], [2.524, 7.428, 5.62], [0.857, 7.606, 7.558], [3.625, 1.691, 6.696], [9.263, 5.832, 5.828], [10.325, 1.765, 12.715], [3.224, 0.854, 13.722], [6.313, 2.506, 12.242], [7.857, 2.139, 14.338], [7.596, 6.661, 11.568], [1.061, 4.887, 7.794], [2.876, 8.213, 11.845], [0.24, 6.236, 8.188], [2.949, 3.075, 7.183], [9.174, 3.035, 7.924], [0.988, 7.881, 5.955], [8.348, 5.958, 12.801], [3.23, 4.771, 11.152], [4.939, 6.402, 5.297], [7.831, 2.153, 5.867], [0.391, 2.031, 11.199], [0.106, 6.147, 9.807], [4.55, 7.909, 7.377], [4.989, 1.889, 10.081], [6.599, 3.22, 7.924], [0.977, 0.293, 7.839], [2.572, 4.368, 8.057], [6.918, 3.199, 13.575], [0.015, -0.004, 9.13], [0.316, 5.176, 11.121], [7.42, 9.043, 10.434], [10.41, 6.859, 5.235], [5.53, 8.137, 12.125], [3.802, 6.824, 6.412], [7.919, 3.923, 10.31], [9.294, 2.764, 6.301], [7.654, 4.595, 13.292], [5.089, 1.95, 6.029], [6.586, 7.746, 10.964], [3.008, 4.312, 9.606], [7.906, 3.385, 8.902], [0.229, 3.595, 10.803], [3.947, 0.714, 7.93], [4.206, 0.942, 12.44], [9.305, 6.053, 7.452], [10.036, 1.252, 10.047], [6.349, 5.993, 7.407], [1.823, 5.329, 11.703], [4.855, 2.249, 11.634], [7.565, 9.588, 8.901], [6.233, 4.165, 5.47], [3.997, 7.098, 13.962], [6.339, 5.727, 5.8], [6.504, 0.295, 8.675], [4.957, 0.542, 9.169], [4.116, 7.349, 12.359], [2.498, 0.951, 5.785], [7.126, 8.416, 7.882], [6.422, 2.822, 6.338], [9.533, 4.225, 5.575], [9.861, 5.65, 12.33], [5.773, 7.148, 9.692], [3.842, 3.47, 11.9], [4.257, 9.881, 10.022], [5.906, 7.376, 8.112], [8.42, 8.669, 15.074], [8.778, -0.1, 17.962], [8.348, 7.0, 14.072], [8.726, 6.681, 22.248], [5.094, 8.254, 18.578], [1.723, 7.936, 20.664], [3.302, 9.138, 19.09], [1.726, -0.039, 20.859], [3.475, 9.348, 21.148], [5.225, 7.936, 20.666], [8.786, 3.148, 18.518], [-0.021, 5.532, 22.672], [3.475, 2.725, 22.619], [8.726, 5.209, 20.862], [-0.024, 7.971, 22.621], [5.224, 2.685, 20.662], [6.972, 2.724, 22.618], [6.975, 7.974, 22.623], [3.477, 0.285, 22.672], [4.306, 5.45, 16.387], [9.816, 1.579, 17.991], [2.471, 4.878, 14.604], [3.476, 4.096, 21.148], [-0.024, 9.346, 21.15], [2.053, -0.148, 13.154], [1.426, 7.984, 14.655], [-0.024, 2.723, 22.617], [6.975, 0.284, 22.677], [1.726, 2.686, 20.663], [0.07, 9.361, 18.915], [0.09, 4.007, 19.08], [3.476, 5.534, 22.675], [1.154, 5.757, 16.572], [8.725, 7.936, 20.666], [5.228, -0.04, 20.858], [9.724, 1.509, 14.555], [5.621, 3.523, 14.504], [5.224, 5.21, 20.859], [3.506, 4.126, 19.091], [6.975, 9.346, 21.152], [8.774, 8.12, 17.015], [1.727, 6.681, 22.246], [3.993, 3.607, 15.478], [8.69, 5.076, 17.754], [5.095, 5.108, 18.186], [8.725, -0.04, 20.863], [6.506, 6.635, 18.415], [5.226, 1.431, 22.246], [3.837, 6.612, 18.655], [8.725, 1.432, 22.248], [5.225, 6.681, 22.248], [6.974, 5.535, 22.672], [1.945, 8.17, 17.136], [2.536, 9.963, 10.998], [6.709, 3.794, 19.032], [-0.024, 0.284, 22.673], [1.727, 1.433, 22.246], [2.15, 3.496, 16.926], [0.522, 6.766, 18.812], [5.57, 1.902, 18.653], [6.974, 4.097, 21.147], [8.672, 0.07, 16.056], [-0.023, 4.097, 21.147], [7.407, 1.425, 18.429], [5.004, 3.032, 17.212], [10.272, 3.329, 15.251], [8.569, 6.828, 18.483], [1.728, 5.211, 20.856], [1.716, 4.918, 18.407], [3.472, 7.975, 22.618], [8.725, 2.686, 20.664], [2.84, 6.833, 15.483], [6.508, 9.357, 15.129], [0.932, 9.587, 14.348], [2.943, 2.21, 14.474], [3.955, -0.111, 14.861], [1.884, 1.42, 11.052], [4.514, 8.208, 16.517], [1.158, 4.226, 15.624], [5.219, 0.094, 17.431], [5.078, 9.718, 15.932], [0.827, 0.436, 15.418], [7.022, 9.22, 19.009], [9.722, 9.587, 13.845], [1.468, 8.273, 18.683]]}, "run_times": ["melt and quench of 2 cells with the learned potential PET-MAD, 64 runs (157 atoms): 1,964 to 4,456 s each on 4 vCPUs (AMD EPYC, Intel Xeon).", "r²SCAN relaxation, 128 runs (157 atoms): 90 to 927 s each on 16 vCPUs (AMD EPYC, Intel Xeon).", "HSE06 single point, 4 runs (157 atoms): 409 to 701 s each on 16 vCPUs (AMD EPYC)."]}